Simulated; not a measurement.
{"formula": "SrWO4", "space_group": "I4_1/a", "property": "point defect", "of": {"defect": "O vacancy"}, "method": {"name": "DD-RSH-CAM supercell at one k-point, with the atoms held where r²SCAN left them after a search in PBEsol, and corrected for its size", "program": "VASP 6.6.1, with our DFT code for the band gap and the permittivities, and pydefect 0.10.1 for the correction", "known_error": "Seven anion vacancies' levels were 0.2 eV from measured ones on average."}, "notes": ["Charges from +2 to 0 were calculated, in a supercell of 60 atoms whose images lie 10.5 Å apart. There, at one k-point, VASP relaxed six defect structures with PBEsol, and then, with r²SCAN, the best at each charge that the defect held. A relaxation stops, often at its first step in the second functional, once it is predicted to gain under 4 meV more in the first or 8 meV in the second, and that gain is counted. One that runs out of steps may have up to 50 meV left. The size correction (after Kumagai and Oba) uses a static permittivity of 7.6 to 9.2 by axis.", "Only the nearest neighbours are listed, so longer bonds may be left out.", "The remaining notes are on the crystal's structure and ground state.", "In a wide-gap oxide of Ti, V, Nb, Ta, Mo or W, the gap in r²SCAN is typically 0 to 15% below the measured edge of absorption, by our tests."], "caution": "Some of these results are doubtful; see the notes after them.", "values": {"host_band_gap_eV": 7.92, "stable_charges": [2, 1, 0], "further_charges_may_be_stable": true, "transition_levels": [{"charges": "+2/+1", "above_valence_band_eV": 3.48, "below_conduction_band_eV": 4.45}, {"charges": "+1/0", "above_valence_band_eV": 4.49, "below_conduction_band_eV": 3.43}]}, "structure": {"origin_choice": 2, "cell": {"a": 5.431, "c": 11.936}, "sites": [["Sr", "4a", 0, 0.25, 0.125], ["W", "4b", 0, 0.25, 0.625], ["O", "16f", 0.1411, 0.015, 0.7076]], "relaxed_in": "r²SCAN", "starting_structure": "a calculated one from the Materials Project"}, "ground_state": {"method": "r²SCAN", "program": "our DFT code", "energy_above_hull_meV_per_atom": 0, "magnetic_order": "none"}, "notes_on_the_results": {"notes": ["VASP then ran DD-RSH-CAM on three of the defect's structures and on the perfect cell, with the atoms held. Those are the states that were stable in r²SCAN or might become so, and the hybrid hasn't tested any other charge. The valence-band top is the perfect cell's highest level, moved by r²SCAN's step from its k-point to the true top, and the gap of 7.9 eV is DD-RSH-CAM's by our DFT code. These values leave out spin–orbit coupling, which narrows the ground state's gap by 0.05 eV. DD-RSH-CAM's share of exact exchange falls from 100% at short range to 30% at long range, which is the inverse of the crystal's electronic permittivity, and is half way between at 0.3 Å. Where a band edge is made of d levels whose shell isn't full, DD-RSH-CAM's gap can be far too wide: by 1 to 3 eV in the monoxides from MnO to NiO (Liu et al., 2020, J. Phys.: Condens. Matter 32, 015502). In our tests it is 0.7 eV too wide in TiO₂, whose shell is empty, and in LiCoO₂, whose cobalt has no moment, it is 6.5 eV where HSE06 gives 4.2.", "As the Fermi level rises through the gap, the defect's charge goes from +2 to +1, then 0. (+2/+1) lies 3.48 eV above the valence-band top and 4.45 eV below the conduction-band bottom. (+1/0) lies 4.49 eV above the valence-band top and 3.43 eV below the conduction-band bottom. No negative state was found to be stable in the gap.", "Counting from the valence-band top, the study from r²SCAN's energies, in HSE06's gap of 6.0 eV, has (+2/+1) at 2.42 eV; (+1/0) at 3.45 eV. That puts (+2/+1) 3.63 eV and (+1/0) 2.60 eV below HSE06's conduction-band bottom.", "At a charge of +2, one O atom nearby moves 1.0 Å, to lie between two empty sites, and then has 2 W at 1.85 to 2.11 Å, while 2 other O atoms move 0.6 to 0.8 Å. At a charge of +1, with one unpaired electron and 80% of the atoms' spin on one W, its nearest W (at first 1.79 Å away) moves by under 0.05 Å on average. At a charge of 0, its nearest W (at first 1.79 Å away) moves about 0.05 Å outwards.", "At a charge of +2, DD-RSH-CAM leaves a force of 1.5 eV/Å, net of any in the perfect cell, on an atom, so that state might gain up to some tenths of an eV by relaxing.", "No run was made at a negative charge, since the search stops where PBEsol shows no level of the defect's own for more electrons, so such a state isn't ruled out."]}, "run_times": {"this_property": ["Our DFT code, r²SCAN DFPT permittivity and Born charges with their ground state (12 atoms, 75 k-points): 42 s on 16 vCPUs (Intel Xeon).", "Our DFT code, RPA@r²SCAN dielectric matrix at one q-point with its ground state (12 atoms, 4 k-points, 734 empty bands, 150 eV screening cutoff): 16 s on 16 vCPUs (AMD EPYC).", "Our DFT code, DD-RSH-CAM single point (12 atoms, 32 k-points): 24 s on 16 vCPUs (Intel Xeon).", "Our DFT code, DD-RSH-CAM's screened stand-in single point with band energies (12 atoms, 32 k-points, bands at 1 k-point): 44 s on 16 vCPUs (Intel Xeon).", "Our DFT code, r²SCAN single point (12 atoms, 75 k-points): 4 s on 4 vCPUs (AMD EPYC).", "Our DFT code, HSE06 single point with band energies (12 atoms, 32 k-points, bands at 1 k-point): 25 s on 16 vCPUs (AMD EPYC).", "Our DFT code, r²SCAN single point with band energies (12 atoms, 128 k-points, bands at 4 k-points): 10 s on 4 vCPUs (Intel Xeon).", "Our DFT code, r²SCAN DFPT Γ-point phonons, permittivity and Born charges with their ground state (12 atoms, 75 k-points): 3.2 min on 16 vCPUs (AMD EPYC).", "pydefect, finite-size charge corrections, 8 runs: 2 to 3 s each on 4 vCPUs, summing to 17 s.", "Its runs, timed or not, include those on the perfect crystal, and the semilocal search for the defect's structures."]}}